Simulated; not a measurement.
{"formula": "PbSnTe2", "space_group": "R3m", "property": "point defect", "of": {"defect": "Sn vacancy"}, "method": {"name": "HSE06 supercell at one k-point, with the atoms held where r²SCAN+rVV10 left them after a search in PBEsol, and corrected for its size", "program": "VASP 6.6.1, with our DFT code for the band gap and the permittivities, and pydefect 0.10.1 for the correction", "known_error": "This sort of defect wasn't checked systematically, but donors' levels deeper than 0.1 eV were 0.3 eV from measured ones on average, and anion vacancies' 0.5 eV."}, "notes": ["Charges from +2 to −2 were calculated, in a supercell of 48 atoms whose images lie 12.2 Å apart. There, at one mean-value k-point, away from Γ, VASP relaxed 19 defect structures with PBEsol, and then, with r²SCAN+rVV10, the best at each charge that the defect held. A relaxation stops, often at its first step in the second functional, once it is predicted to gain under 4 meV more in the first or 8 meV in the second, and that gain is counted. One that runs out of steps may have up to 50 meV left. The size correction (after Kumagai and Oba) uses a static permittivity of 37 to 45 by axis.", "At a charge of 0 or above, the vacancy's holes can bond the anions around it in many ways. So further starting structures brought those anions together, or moved one towards the empty site. The most promising new structures, if any, were also relaxed in r²SCAN+rVV10, and count where it finds them clearly lower. A still lower one isn't ruled out.", "A shallow level's depth isn't the hybrid's own, since the model takes its mass and permittivity from the study in r²SCAN.", "The remaining notes are on the crystal's structure and ground state.", "Without spin–orbit coupling, the gap in r²SCAN+rVV10 of a compound of Pb, Bi or Po can be far wider than the real one, as it is in PbTe and Bi₂Te₃.", "With spin–orbit coupling a gap in r²SCAN+rVV10 is usually too narrow, so it needn't be nearer the real one than the gap without."], "caution": "Some of these results are doubtful; see the notes after them.", "values": {"host_band_gap_eV": 0.53, "stable_charges": [0, -1, -2], "transition_levels": [{"charges": "0/-1", "above_valence_band_eV": 0.0, "below_conduction_band_eV": 0.53, "kind": "shallow acceptor"}, {"charges": "-1/-2", "above_valence_band_eV": 0.02, "below_conduction_band_eV": 0.5, "kind": "shallow acceptor"}]}, "structure": {"cell": {"a": 4.42, "c": 24.235}, "sites": [["Pb", "3a", 0, 0, 0], ["Sn", "3a", 0, 0, 0.172], ["Te", "3a", 0, 0, 0.5937], ["Te", "3a", 0, 0, 0.7713]], "relaxed_in": "r²SCAN+rVV10", "starting_structure": "a calculated one from the Alexandria database"}, "ground_state": {"method": "r²SCAN+rVV10", "program": "our DFT code", "energy_above_hull_meV_per_atom": 58, "magnetic_order": "none"}, "notes_on_the_results": {"notes": ["VASP then ran HSE06 on two of the defect's structures and on the perfect cell, with the atoms held. Those are the states that were stable in r²SCAN or might become so, and the hybrid hasn't tested any other charge. The valence-band top is the perfect cell's highest level, moved by r²SCAN's step from its k-point to the true top, and the gap of 0.5 eV is HSE06's by our DFT code. Spin–orbit coupling is left out, and may narrow that gap by up to about 1 eV.", "As the Fermi level rises through the gap, the defect's charge goes from 0 to −1, then −2. (0/−1) is shallow: no deeper state of its hole was found, and a hydrogen-like model with a calculated band mass of 0.59 free-electron masses binds it by under 0.01 eV. (−1/−2) is shallow: no deeper state of its hole was found, and a hydrogen-like model with a calculated band mass of 0.59 free-electron masses binds it by roughly 0.021 eV. No positive state was found to be stable in the gap.", "Counting from the valence-band top, the study from r²SCAN+rVV10's energies, in the same gap, has (0/−1) shallow, under 0.01 eV from the valence-band top by a hydrogen-like model; (−1/−2) shallow, about 0.021 eV from the valence-band top by a hydrogen-like model.", "At a charge of −2, its 6 nearest Te (at first 3.03 to 3.33 Å away) move by up to 0.3 Å outwards and 0.1 Å inwards.", "In HSE06 some of the charge is in a band at a charge of −1, so that state is left out.", "These further numbers aren't settled. A state at a charge of −1 isn't counted, since some of the charge is in a band. If it is counted, then by HSE06's own states, at −1 and −2, (−1/−2) lies 0.10 eV above the valence-band top. The energy of so spread a hole depends on the cell. At its one k-point, the perfect crystal's highest filled level lies 0.02 eV below the valence-band top, and the hole gains up to 0.08 eV by exchange with itself.", "The remaining notes are on the crystal's structure and ground state.", "Another structure of this formula, one from the Materials Project in space group R-3m, lies 53 meV per atom below the crystal."]}, "run_times": {"this_property": ["Our DFT code, r²SCAN single point, 2 runs (4 atoms): 5 s (75 k-points) and 8 s (338 k-points) on 4 vCPUs (AMD EPYC).", "Our DFT code, r²SCAN single point with band energies, 5 runs (4 atoms, 196 k-points): from 5 s (bands at 4 k-points) to 13 s (bands at 99 k-points) on 4 vCPUs (AMD EPYC), summing to 41 s.", "Our DFT code, HSE06 single point with band energies (4 atoms, 108 k-points, bands at 9 k-points): 86 s on 16 vCPUs (AMD EPYC).", "Our DFT code, r²SCAN DFPT Γ-point phonons, permittivity and Born charges with their ground state (4 atoms, 196 k-points, 784-point k-mesh for the density and further k-points of its own for the field's response): 44 s on 16 vCPUs (AMD EPYC).", "pydefect, finite-size charge corrections, 17 runs: 2 to 4 s each on 4 vCPUs, summing to 45 s.", "Its runs, timed or not, include those on the perfect crystal, and the semilocal search for the defect's structures."]}}